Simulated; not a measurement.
{"formula": "Ni2ZnP2", "space_group": "C2/m", "property": "electric field gradients and quadrupole couplings", "method": {"name": "r²SCAN", "program": "our DFT code", "known_error": "In our tests on 74 crystals, 83 quadrupole couplings of various elements lay typically 10% from the measured ones, and within 25% four times in five, though small ones can be far off."}, "notes": ["The gradients are for atoms at rest. Vzz is the tensor's principal value of largest size. A coupling is the size of eQVzz/h, for the isotope's tabulated quadrupole moment Q (Stone, IAEA, INDC(NDS)-0833, 2021).", "The gradient at Ni is less sure than the known error says. In our repeats of gradients over 0.3 × 10²¹ V/m² that passed our other checks, our DFT code's and VASP's sizes differed by over a quarter at 17 of 48 sites of Ni and 12 of 44 of Ir, against 4% of all others."], "caution": "Some of these results are doubtful; see the notes after them.", "values": {"sites": {"Ni": {"Vzz_1e21_V_per_m2": -0.96, "asymmetry": 0.52, "isotope": "61Ni", "quadrupole_coupling_size_MHz": 3.74, "highest_NQR_line_MHz": 1.95}, "Zn": {"Vzz_1e21_V_per_m2": -8.12, "asymmetry": 0.26, "Vzz_axis": "at 31° to its shortest bond (to Ni)", "isotope": "67Zn", "quadrupole_coupling_size_MHz": 24.0, "highest_NQR_line_MHz": 7.09}, "P": {"Vzz_1e21_V_per_m2": 4.62, "asymmetry": 0.84}}}, "structure": {"cell": {"a": 5.095, "b": 6.08, "c": 4.473, "beta": 110.75}, "sites": [["Ni", "4g", 0, 0.2057, 0], ["Zn", "2c", 0, 0, 0.5], ["P", "4i", 0.3864, 0, 0.2379]], "relaxed_in": "r²SCAN", "starting_structure": "a calculated one from the Alexandria database"}, "ground_state": {"method": "r²SCAN", "program": "our DFT code", "energy_above_hull_meV_per_atom": 99, "magnetic_order": "none"}, "notes_on_the_results": {"notes": ["At Ni and P, a coarser mesh of k-points may change the gradient by up to a quarter, or by 0.04 × 10²¹ V/m² where it is small.", "Where the asymmetry is near 1, Vzz's sign and axis say little."]}, "run_times": {"this_property": ["Our DFT code, r²SCAN single point with electric field gradients, 2 runs (5 atoms): 12 s (3,072 k-points) and 27 s (6,144 k-points) on 16 vCPUs (AMD EPYC)."]}}